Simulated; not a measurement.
{"series": "recombinative desorption, as the site changes (reaction: C₂H₅* + H* → C₂H₆(g); crystal: GaSb; face: (110); cover of the other sites: none)", "what_changes": "the site", "about": "These values are gathered from the members' own records, and the series may have further members that aren't given here. A pair of members is compared in the methods that have both. The methods disagree on it if two put it in opposite orders, each by more than any stated margin, and it's otherwise too close to tell if one is within that margin. Signs are counted likewise. A percentage is null where the mean size is within the margin. Agreement between methods doesn't show that they're right.", "quantities": [{"quantity": "the barrier from the lowest earlier minimum on the surface to the saddle, in eV", "methods_and_checks": ["Plane-wave PAW DFT on slabs in the DFT code, with no zero-point terms. A learned potential proposed the structures, r²SCAN+rVV10 converged them, and any other method is a single point on those. This sort of step missed our check against measurements. Against 6 measured barriers to the desorption of H₂ from Si, Ge and diamond, and of HCl and HBr from Ge, with zero-point terms added and the lowest of our mechanisms for each, r²SCAN+rVV10 was off by 0.33 eV on average (15% of their mean size), and too high in 4. On the same structures the error was 0.34 eV (15%) in HSE06-D3(BJ), 0.43 eV (19%) in rev-vdW-DF2, 0.49 eV (21%) in RPBE. Of 8 differences over 0.3 eV between those cases, r²SCAN+rVV10 had the right sign in 8, and was off by 0.63 eV (39%) on average. Most of the references rest on desorption peaks with an assumed prefactor, and are uncertain by about 15%. The largest misses, on diamond, are each for one mechanism. RPBE has no dispersion term, so can put a state that dispersion binds, as it does a large adsorbed molecule, far too high. The methods' agreement is therefore also counted without it."], "members": [{"member": "at two bonded surface atoms (Ga–C₂H₅ and Sb–H)", "r²SCAN+rVV10": 1.26, "HSE06-D3(BJ)": 1.36, "rev-vdW-DF2": 1.18, "RPBE": 1.24, "ωB97M-V": 1.56}, {"member": "at two top atoms that face each other across a trough (Ga–C₂H₅ and Sb–H)", "r²SCAN+rVV10": 0.98, "HSE06-D3(BJ)": 1.05, "rev-vdW-DF2": 0.93, "RPBE": 1.04, "ωB97M-V": 1.36}], "agreement": {"margin": 0.03, "all methods but RPBE": {"on_each_member's_sign": {"agree": 2, "disagree": 0}, "on_each_pair's_order": {"agree": 1, "disagree": 0}}, "all methods": {"on_each_member's_sign": {"agree": 2, "disagree": 0}, "on_each_pair's_order": {"agree": 1, "disagree": 0}}, "HSE06-D3(BJ) against r²SCAN+rVV10": {"on_each_member's_sign": {"agree": 2, "disagree": 0}, "on_each_pair's_order": {"agree": 1, "disagree": 0}, "mean_difference": 0.085, "mean_absolute_difference_as_percent_of_the_mean_size": 7.6, "mean_absolute_difference_in_changes_between_members_as_percent_of_their_mean_size": 10.7}, "rev-vdW-DF2 against r²SCAN+rVV10": {"on_each_member's_sign": {"agree": 2, "disagree": 0}, "on_each_pair's_order": {"agree": 1, "disagree": 0}, "mean_difference": -0.065, "mean_absolute_difference_as_percent_of_the_mean_size": 5.8, "mean_absolute_difference_in_changes_between_members_as_percent_of_their_mean_size": 10.7}, "ωB97M-V against r²SCAN+rVV10": {"on_each_member's_sign": {"agree": 2, "disagree": 0}, "on_each_pair's_order": {"agree": 1, "disagree": 0}, "mean_difference": 0.34, "mean_absolute_difference_as_percent_of_the_mean_size": 30.4, "mean_absolute_difference_in_changes_between_members_as_percent_of_their_mean_size": 28.6}, "RPBE against r²SCAN+rVV10": {"on_each_member's_sign": {"agree": 2, "disagree": 0}, "on_each_pair's_order": {"agree": 1, "disagree": 0}, "mean_difference": 0.02, "mean_absolute_difference_as_percent_of_the_mean_size": 3.6, "mean_absolute_difference_in_changes_between_members_as_percent_of_their_mean_size": 28.6}}}, {"quantity": "the largest rise on the whole way from the reactants to the products, any desorption included, in eV", "methods_and_checks": ["Plane-wave PAW DFT on slabs in the DFT code, with no zero-point terms. A learned potential proposed the structures, r²SCAN+rVV10 converged them, and any other method is a single point on those. This sort of step missed our check against measurements. Against 6 measured barriers to the desorption of H₂ from Si, Ge and diamond, and of HCl and HBr from Ge, with zero-point terms added and the lowest of our mechanisms for each, r²SCAN+rVV10 was off by 0.33 eV on average (15% of their mean size), and too high in 4. On the same structures the error was 0.34 eV (15%) in HSE06-D3(BJ), 0.43 eV (19%) in rev-vdW-DF2, 0.49 eV (21%) in RPBE. Of 8 differences over 0.3 eV between those cases, r²SCAN+rVV10 had the right sign in 8, and was off by 0.63 eV (39%) on average. Most of the references rest on desorption peaks with an assumed prefactor, and are uncertain by about 15%. The largest misses, on diamond, are each for one mechanism. RPBE has no dispersion term, so can put a state that dispersion binds, as it does a large adsorbed molecule, far too high. The methods' agreement is therefore also counted without it."], "members": [{"member": "at two bonded surface atoms (Ga–C₂H₅ and Sb–H)", "r²SCAN+rVV10": 1.26, "HSE06-D3(BJ)": 1.36, "rev-vdW-DF2": 1.18, "RPBE": 1.24, "ωB97M-V": 1.56}, {"member": "at two top atoms that face each other across a trough (Ga–C₂H₅ and Sb–H)", "r²SCAN+rVV10": 0.98, "HSE06-D3(BJ)": 1.05, "rev-vdW-DF2": 0.93, "RPBE": 1.04, "ωB97M-V": 1.36}], "agreement": {"margin": 0.03, "all methods but RPBE": {"on_each_member's_sign": {"agree": 2, "disagree": 0}, "on_each_pair's_order": {"agree": 1, "disagree": 0}}, "all methods": {"on_each_member's_sign": {"agree": 2, "disagree": 0}, "on_each_pair's_order": {"agree": 1, "disagree": 0}}, "HSE06-D3(BJ) against r²SCAN+rVV10": {"on_each_member's_sign": {"agree": 2, "disagree": 0}, "on_each_pair's_order": {"agree": 1, "disagree": 0}, "mean_difference": 0.085, "mean_absolute_difference_as_percent_of_the_mean_size": 7.6, "mean_absolute_difference_in_changes_between_members_as_percent_of_their_mean_size": 10.7}, "rev-vdW-DF2 against r²SCAN+rVV10": {"on_each_member's_sign": {"agree": 2, "disagree": 0}, "on_each_pair's_order": {"agree": 1, "disagree": 0}, "mean_difference": -0.065, "mean_absolute_difference_as_percent_of_the_mean_size": 5.8, "mean_absolute_difference_in_changes_between_members_as_percent_of_their_mean_size": 10.7}, "ωB97M-V against r²SCAN+rVV10": {"on_each_member's_sign": {"agree": 2, "disagree": 0}, "on_each_pair's_order": {"agree": 1, "disagree": 0}, "mean_difference": 0.34, "mean_absolute_difference_as_percent_of_the_mean_size": 30.4, "mean_absolute_difference_in_changes_between_members_as_percent_of_their_mean_size": 28.6}, "RPBE against r²SCAN+rVV10": {"on_each_member's_sign": {"agree": 2, "disagree": 0}, "on_each_pair's_order": {"agree": 1, "disagree": 0}, "mean_difference": 0.02, "mean_absolute_difference_as_percent_of_the_mean_size": 3.6, "mean_absolute_difference_in_changes_between_members_as_percent_of_their_mean_size": 28.6}}}, {"quantity": "the reaction energy, in eV", "methods_and_checks": ["Plane-wave PAW DFT on slabs in the DFT code, with no zero-point terms. A learned potential proposed the structures, r²SCAN+rVV10 converged them, and any other method is a single point on those. This sort of step missed our check against measurements. Against 6 measured barriers to the desorption of H₂ from Si, Ge and diamond, and of HCl and HBr from Ge, with zero-point terms added and the lowest of our mechanisms for each, r²SCAN+rVV10 was off by 0.33 eV on average (15% of their mean size), and too high in 4. On the same structures the error was 0.34 eV (15%) in HSE06-D3(BJ), 0.43 eV (19%) in rev-vdW-DF2, 0.49 eV (21%) in RPBE. Of 8 differences over 0.3 eV between those cases, r²SCAN+rVV10 had the right sign in 8, and was off by 0.63 eV (39%) on average. Most of the references rest on desorption peaks with an assumed prefactor, and are uncertain by about 15%. The largest misses, on diamond, are each for one mechanism. RPBE has no dispersion term, so can put a state that dispersion binds, as it does a large adsorbed molecule, far too high. The methods' agreement is therefore also counted without it."], "members": [{"member": "at two bonded surface atoms (Ga–C₂H₅ and Sb–H)", "r²SCAN+rVV10": -0.32, "HSE06-D3(BJ)": -0.24, "rev-vdW-DF2": -0.44, "RPBE": -0.92, "ωB97M-V": -0.23}, {"member": "at two top atoms that face each other across a trough (Ga–C₂H₅ and Sb–H)", "r²SCAN+rVV10": -0.71, "HSE06-D3(BJ)": -0.65, "rev-vdW-DF2": -0.78, "RPBE": -1.27, "ωB97M-V": -0.68}], "agreement": {"margin": 0.03, "all methods but RPBE": {"on_each_member's_sign": {"agree": 2, "disagree": 0}, "on_each_pair's_order": {"agree": 1, "disagree": 0}}, "all methods": {"on_each_member's_sign": {"agree": 2, "disagree": 0}, "on_each_pair's_order": {"agree": 1, "disagree": 0}}, "HSE06-D3(BJ) against r²SCAN+rVV10": {"on_each_member's_sign": {"agree": 2, "disagree": 0}, "on_each_pair's_order": {"agree": 1, "disagree": 0}, "mean_difference": 0.07, "mean_absolute_difference_as_percent_of_the_mean_size": 13.6, "mean_absolute_difference_in_changes_between_members_as_percent_of_their_mean_size": 5.1}, "rev-vdW-DF2 against r²SCAN+rVV10": {"on_each_member's_sign": {"agree": 2, "disagree": 0}, "on_each_pair's_order": {"agree": 1, "disagree": 0}, "mean_difference": -0.095, "mean_absolute_difference_as_percent_of_the_mean_size": 18.4, "mean_absolute_difference_in_changes_between_members_as_percent_of_their_mean_size": 12.8}, "ωB97M-V against r²SCAN+rVV10": {"on_each_member's_sign": {"agree": 2, "disagree": 0}, "on_each_pair's_order": {"agree": 1, "disagree": 0}, "mean_difference": 0.06, "mean_absolute_difference_as_percent_of_the_mean_size": 11.7, "mean_absolute_difference_in_changes_between_members_as_percent_of_their_mean_size": 15.4}, "RPBE against r²SCAN+rVV10": {"on_each_member's_sign": {"agree": 2, "disagree": 0}, "on_each_pair's_order": {"agree": 1, "disagree": 0}, "mean_difference": -0.58, "mean_absolute_difference_as_percent_of_the_mean_size": 112.6, "mean_absolute_difference_in_changes_between_members_as_percent_of_their_mean_size": 10.3}}}]}